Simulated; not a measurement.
{"formula": "Ni12Ga3Ge", "space_group": "P4/mmm", "property": "relaxed structure and formation energy", "method": {"name": "r²SCAN", "program": "dft", "known_error": "On magnetic metals in our tests, it missed measured formation enthalpies by 0.08 eV per atom and volumes by 2% on average. Its competing phases and elements may have used any of our builds. Put on one zero, their energies agreed within 0.13 meV per atom in nine of ten, but about one magnetic run in fifty ended in another state."}, "notes": ["A learned potential took the relaxation's first steps, and DFT finished it. No distortion of lower symmetry was looked for, except any that an order of spins or orbitals brings, so the crystal may be unstable against one.", "The hull is built from a list of measured and predicted phases of these elements, in the same method. Most of those were relaxed by a learned potential and then loosely by DFT, which in a few left the potential's cell as it was.", "In our tests the cohesive energies of 22 transition metals missed by 0.4 eV per atom on average, and a compound carries its elements' errors in proportion.", "The states at the Fermi level are averaged over about 0.1 eV.", "A label such as Ni1 counts that element's sites, in the structure's order.", "The formation energy is relative to ferromagnetic fcc Ni, α-Ga and diamond Ge.", "Our list of phases has no other structure of this formula, so none was compared."], "caution": "Some of these results are doubtful; see the notes after them.", "values": {"formation_energy_eV_per_atom": -0.27, "energy_above_hull_meV_per_atom": 1, "cohesive_energy_eV_per_atom": 4.53, "band_gap_eV": 0.0, "states_at_fermi_level_per_eV_per_atom": 0.57, "unenhanced_sommerfeld_coefficient_mJ_per_K2_per_mol_of_atoms": 1.35, "density_g_per_cm3": 9.24, "volume_Å3_per_atom": 11.07, "magnetic_order": "ferromagnetic", "kind_of_order_is_decided_in_this_method": true, "net_moment_μB_per_formula_unit": 3.29, "dimensions_of_bonding": 3, "is_polar": false, "nearest_neighbours_Å": {"Ni–Ga": 2.5, "Ni–Ge": 2.5, "Ni–Ni": 2.5}, "neighbours": {"Ni1, Ni3 and Ni4": "4 Ga at 2.50 Å and 8 Ni at 2.50 to 2.51 Å [cuboctahedron]", "Ni2": "8 Ni at 2.50 Å and 4 Ge at 2.50 Å [cuboctahedron]", "Ni5": "8 Ni at 2.50 Å, 2 Ge at 2.50 Å and 2 Ga at 2.51 Å [cuboctahedron]", "Ga1 and Ga2": "12 Ni at 2.50 to 2.51 Å [cuboctahedron]", "Ge": "12 Ni at 2.50 Å [cuboctahedron]"}, "shortest_distances_of_other_pairs_Å": {"Ga–Ga": 3.53, "Ge–Ge": 3.54, "Ga–Ge": 3.55}, "lowest_mixture_of_other_formulas": [{"formula": "Ni3Ga", "space_group": "Pm-3m", "share_of_atoms": 0.5, "formation_energy_eV_per_atom": -0.278, "structure_is_from": "the Materials Project"}, {"formula": "Ni6GaGe", "space_group": "P4/mmm", "share_of_atoms": 0.5, "formation_energy_eV_per_atom": -0.263, "structure_is_from": "the Materials Project"}], "energy_above_that_mixture_meV_per_atom": 1}, "structure": {"cell": {"a": 3.537, "c": 14.16}, "sites": [["Ni", "1a", 0, 0, 0], ["Ni", "1b", 0, 0, 0.5], ["Ni", "2g", 0, 0, 0.2508], ["Ni", "4i", 0, 0.5, 0.1251], ["Ni", "4i", 0, 0.5, 0.3757], ["Ga", "1c", 0.5, 0.5, 0], ["Ga", "2h", 0.5, 0.5, 0.2495], ["Ge", "1d", 0.5, 0.5, 0.5]], "relaxed_in": "r²SCAN", "before_relaxation": {"source": "a calculated one from the Alexandria database", "space_group": "P4/mmm", "cell": {"a": 3.579, "c": 14.352}, "sites": [["Ni", "1a", 0, 0, 0], ["Ni", "1b", 0, 0, 0.5], ["Ni", "2g", 0, 0, 0.2508], ["Ni", "4i", 0, 0.5, 0.125], ["Ni", "4i", 0, 0.5, 0.3759], ["Ga", "1c", 0.5, 0.5, 0], ["Ga", "2h", 0.5, 0.5, 0.2496], ["Ge", "1d", 0.5, 0.5, 0.5]]}}, "notes_on_the_results": {"notes": ["The relaxed crystal is itself among the listed phases, one from Alexandria.", "DFT often gives a metal weak moments that the real one lacks, so this one's may not be real."]}, "run_times": {"relaxation_and_ground_state": ["The learned potential PET-OMat, first guess at the structure, which DFT may not use (16 atoms): 8 s on 4 vCPUs (Intel Xeon).", "r²SCAN single point, 9 runs (16 atoms): from 10 s (50 k-points, spin-polarised) to 37 s (196 k-points, spin-polarised, light settings) on 4 vCPUs, summing to 4.2 min.", "r²SCAN single point, 3 runs (16 atoms): from 20 s (1,176 k-points) to 27 s (1,176 k-points, spin-polarised) on 16 vCPUs, summing to 70 s.", "r²SCAN relaxation (16 atoms, 256 k-points, spin-polarised, 5 steps): 23 s on 16 vCPUs (AMD EPYC).", "r²SCAN single point with band energies (16 atoms, 1,176 k-points, bands at 141 k-points, spin-polarised): 57 s on 16 vCPUs (AMD EPYC).", "Together these used 57 vCPU-minutes."]}}